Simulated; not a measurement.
{"formula": "NaTlHgCl4", "space_group": "P2_1/m", "property": "relaxed structure and formation energy", "method": {"name": "r²SCAN+rVV10", "program": "our DFT code"}, "notes": ["A learned potential took the relaxation's first steps, and DFT finished it. No distortion of lower symmetry was looked for, except any that an order of spins or orbitals brings, so the crystal may be unstable against one.", "The values with spin–orbit coupling rest on a further run, with no atom moved. All the others leave it out. In our tests on six compounds, our DFT code and VASP differed by 0.01 eV per atom on average in the coupling's effect on the formation energy.", "The hull is built from a list of measured and predicted phases of these elements, in the same method. Most of those were relaxed by a learned potential and then loosely by DFT, which in a few left the potential's cell as it was.", "Without spin–orbit coupling, which lowers free atoms of Tl, Pb, Bi and Po, the cohesive energy is too high.", "A label such as Cl1 counts that element's sites, in the structure's order.", "The formation energy is relative to bcc Na, hcp Tl, solid Hg and Cl₂ molecules.", "Our list of phases has no other structure of this formula, so none was compared.", "Without spin–orbit coupling, the gap in r²SCAN+rVV10 of a halide of Tl or Pb is typically about 10% too narrow."], "values": {"formation_energy_eV_per_atom": -1.263, "energy_above_hull_meV_per_atom": 80, "cohesive_energy_eV_per_atom": 2.62, "band_gap_eV": 2.99, "gap_is_direct": false, "least_direct_gap_eV": 3.04, "density_g_per_cm3": 4.88, "volume_Å3_per_atom": 27.72, "magnetic_order": "none", "formation_energy_with_spin_orbit_eV_per_atom": -1.236, "band_gap_with_spin_orbit_eV": 2.95, "least_direct_gap_with_spin_orbit_eV": 3.0, "dimensions_of_bonding": 3, "is_polar": false, "nearest_neighbours_Å": {"Hg–Cl": 2.47, "Na–Cl": 2.75, "Tl–Cl": 3.02}, "neighbours": {"Na": "6 Cl at 2.75 to 3.07 Å [NaCl₆ trigonal prism]", "Tl": "6 Cl at 3.02 to 3.38 Å [2 more Cl at 3.76 Å]", "Hg": "4 Cl (1 at 2.47, 1 at 2.48 and 2 at 2.53 Å) [HgCl₄ tetrahedron, angles 91 to 116°]", "Cl1": "1 Hg at 2.47 Å, 1 Na at 2.75 Å and 1 Tl at 3.02 Å", "Cl2": "1 Hg at 2.48 Å, 1 Na at 3.07 Å and 1 Tl at 3.07 Å", "Cl3": "1 Hg at 2.53 Å, 2 Na at 2.82 and 2.94 Å and 2 Tl at 3.25 and 3.38 Å"}, "shortest_distances_of_other_pairs_Å": {"Na–Hg": 3.54, "Tl–Hg": 3.83}, "lowest_mixture_of_other_formulas": [{"formula": "TlHgCl3", "space_group": "Pnma", "share_of_atoms": 0.714, "formation_energy_eV_per_atom": -1.022, "structure_is_from": "the Materials Project"}, {"formula": "NaCl", "space_group": "Fm-3m", "share_of_atoms": 0.286, "formation_energy_eV_per_atom": -2.147, "structure_is_from": "the Materials Project"}], "energy_above_that_mixture_meV_per_atom": 80}, "structure": {"cell": {"a": 6.909, "b": 6.945, "c": 8.44, "beta": 106.64}, "sites": [["Na", "2e", 0.2103, 0.25, 0.0561], ["Tl", "2e", 0.2226, 0.25, 0.5456], ["Hg", "2e", 0.7549, 0.25, 0.1695], ["Cl", "2e", 0.5033, 0.25, 0.8941], ["Cl", "2e", 0.5609, 0.25, 0.376], ["Cl", "4f", -0.0222, 0.0107, 0.7794]], "relaxed_in": "r²SCAN+rVV10", "before_relaxation": {"source": "a calculated one from the Alexandria database", "space_group": "P2_1/m", "cell": {"a": 7.284, "b": 7.376, "c": 8.537, "beta": 106.04}, "sites": [["Na", "2e", 0.1996, 0.25, 0.0527], ["Tl", "2e", 0.2284, 0.25, 0.5492], ["Hg", "2e", 0.7399, 0.25, 0.1669], ["Cl", "2e", 0.4934, 0.25, 0.8952], ["Cl", "2e", 0.5222, 0.25, 0.3512], ["Cl", "4f", 0.0054, 0.0002, 0.7802]]}}, "notes_on_the_results": {"notes": ["Through its 6 Cl, Na shares faces with 2 Tl, edges with 2 Na and 2 Hg, and corners with 4 Tl and 2 Hg. Through its 6 Cl, Tl shares faces with 2 Na, edges with 2 Tl and 1 Hg, and corners with 4 Na and 4 Hg. Through its 4 Cl, Hg shares edges with 2 Na and 1 Tl, and corners with 2 Na and 4 Tl.", "No moments survive from a start with parallel spins.", "The band gap is indirect, from a point near k = (0, 0.3, 0.5) to the zone-boundary point k = (0, 0, 0.5). At their nearest, the two edges' k-points lie 0.27 Å⁻¹ apart. The least direct gap lies at the zone-boundary point k = (0, 0, 0.5). Here k is in the reciprocal axes of the conventional cell."], "on_the_method": {"known_error": "On compounds with a large volume per atom in our tests, it missed measured formation enthalpies by 0.06 eV per atom and volumes by 1.7% on average. Its competing phases and elements may have used any of our builds. Put on one zero, their energies agreed within 0.13 meV per atom in nine of ten, but about one magnetic run in fifty ended in another state."}}, "run_times": {"relaxation_and_ground_state": ["The learned potential PET-MAD, first guess at the structure, which DFT may not use (14 atoms): 10 s on 4 vCPUs (AMD EPYC).", "Our DFT code, r²SCAN+rVV10 single point, 2 runs (14 atoms): 13 s (3×3×3 k-mesh) and 21 s (24 k-points, spin-polarised) on 4 vCPUs (Intel Xeon).", "Our DFT code, r²SCAN+rVV10 relaxation, 2 runs (14 atoms): 13 s (96 k-points, 2 steps) and 30 s (24 k-points, 8 steps) on 16 vCPUs (Intel Xeon).", "Our DFT code, r²SCAN+rVV10 single point with band energies, 2 runs (14 atoms, 24 k-points): 10 s (bands at 86 k-points) and 12 s (bands at 42 k-points) on 16 vCPUs (Intel Xeon).", "Our DFT code, r²SCAN+rVV10 single point with band energies (14 atoms, 24 k-points, bands at 17 k-points): 18 s on 4 vCPUs (Intel Xeon).", "Our DFT code, r²SCAN+rVV10+SOC single point with band energies (14 atoms, 3×3×3 k-mesh, bands at 14 k-points): 22 s on 16 vCPUs (Intel Xeon).", "Together these used 27 vCPU-minutes."]}}